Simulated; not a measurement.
{"formula": "MgAu3In", "space_group": "P2_1/m", "property": "electric field gradients and quadrupole couplings", "method": {"name": "r²SCAN", "program": "dft", "known_error": "These runs use's own PAW data, which differ from the ground state's."}, "notes": ["The gradients are for atoms at rest. Vzz is the tensor's principal value of largest size. A coupling is the size of eQVzz/h, for the isotope's tabulated quadrupole moment Q (Stone, IAEA, INDC(NDS)-0833, 2021). A site's number counts its element's sites in the structure's order.", "Spin–orbit coupling is left out, which can move the gradients at and beside Au and In. In our tests it moved some heavy elements' by next to nothing, and Bi's in Bi₂Se₃ by over half."], "caution": "Some of these results are doubtful; see the notes after them.", "structure": {"cell": {"a": 4.931, "b": 4.867, "c": 8.513, "beta": 96.87}, "sites": [["Mg", "2e", 0.162, 0.25, 0.1356], ["Au", "2e", 0.0892, 0.25, 0.7917], ["Au", "2e", 0.6432, 0.25, 0.9797], ["Au", "2e", 0.6855, 0.25, 0.3195], ["In", "2e", 0.5705, 0.25, 0.6259]], "relaxed_in": "r²SCAN", "starting_structure": "a calculated one from the Alexandria database"}, "values": {"sites": {"Mg": {"Vzz_1e21_V_per_m2": 1.25, "asymmetry": 0.14, "isotope": "25Mg", "quadrupole_coupling_size_MHz": 6.02, "highest_NQR_line_MHz": 1.8}, "Au1": {"Vzz_1e21_V_per_m2": -13.2, "asymmetry": 0.84, "Vzz_axis": "at 45° to its shortest bond (to In)", "isotope": "197Au", "quadrupole_coupling_size_MHz": 175, "highest_NQR_line_MHz": 97.2}, "Au2": {"Vzz_1e21_V_per_m2": -9.76, "asymmetry": 0.72, "Vzz_axis": "along its bonds to Au and Mg", "isotope": "197Au", "quadrupole_coupling_size_MHz": 129, "highest_NQR_line_MHz": 69.9}, "Au3": {"Vzz_1e21_V_per_m2": 25.8, "asymmetry": 0.04, "Vzz_axis": "towards a neighbouring Mg", "isotope": "197Au", "quadrupole_coupling_size_MHz": 342, "highest_NQR_line_MHz": 171}, "In": {"Vzz_1e21_V_per_m2": -4.63, "asymmetry": 0.56, "isotope": "115In", "quadrupole_coupling_size_MHz": 86.4, "highest_NQR_line_MHz": 14.0}}}, "ground_state": {"method": "r²SCAN", "program": "dft", "energy_above_hull_meV_per_atom": 63, "magnetic_order": "none"}, "notes_on_the_results": {"notes": ["By Löwdin's projections in the DFT code, Au1's d orbitals hold 9.75 electrons, and dxy + dx²−y² − (dxz + dyz)/2 − dz² is +0.04, with z along the axis of Vzz; Au2's d orbitals hold 9.79 electrons, and dxy + dx²−y² − (dxz + dyz)/2 − dz² is 0.00, with z along the axis of Vzz; Au3's d orbitals hold 9.72 electrons, and dxy + dx²−y² − (dxz + dyz)/2 − dz² is −0.07, with z along the axis of Vzz. These counts move charge from anions to cations, so they compare only between sites with like neighbours, and to about 0.03 electron. A positive imbalance makes Vzz more positive, but uneven p orbitals, which aren't counted, often outweigh it.", "The gradient at Au1, Au2 and Au3 is less sure than the known error says. Those of linear gold(I) were 11 to 38% too small, and those of square-planar gold(III) up to 1.9 mm/s off, most of all where the measured one is near zero.", "At Mg and In, a coarser mesh of k-points may change the gradient by up to a quarter, or by 0.04 × 10²¹ V/m² where it is small.", "Where the asymmetry is near 1, Vzz's sign and axis say little."]}, "run_times": {"this_property": ["r²SCAN single point with electric field gradients (10 atoms, 1,960 k-points): 81 s on 16 vCPUs (Intel Xeon).", "r²SCAN single point with electric field gradients on a coarser k-mesh as a check (10 atoms, 968 k-points): 2.7 min on 4 vCPUs (Intel Xeon).", "r²SCAN single point (10 atoms, 420 k-points): 21 s on 16 vCPUs (Intel Xeon).", "Together these used 38 vCPU-minutes."]}}